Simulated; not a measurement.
{"material": "amorphous Zn₅₀Ga₃₃In₁₇ oxide", "family": "amorphous oxide semiconductors", "design": {"base": "Zn", "second": "In", "second_percent": 17, "third": "Ga", "third_percent": 33, "fourth": null, "fourth_percent": 0}, "nominal_atomic_percent": {"Ga": 14.67, "In": 7.56, "O": 55.56, "Zn": 22.22}, "method": "One cell of this glass, which learned potentials quenched from the melt and DFT then relaxed. One cell's values scatter about the glass's. Springs kept the hot anions from pairing. So fast a quench leaves more disorder than a real glass has, and the composition may really crystallise or unmix. VASP then calculated the cells in r²SCAN+rVV10 at one k-point, without spin. A cell counts as relaxed if no force is over 0.15 eV/Å. A learned potential proposes how the ions follow a strain or a field, and directions in which it slides are pinned. That can leave one cell's modulus a fifth too high. The moduli are Voigt's averages, an upper bound. Neighbours are counted within 1.32 times the cation's usual distance to its three nearest anions, and their means are over the cations. The mean bond length averages each kind of bond's median. The formation energy is from the elements' crystals and molecules, whose runs had their own cutoff and k-meshes, with no correction. The electrons' responses are plain r²SCAN's. The spectrum is of independent electrons on a finer mesh, with the empty bands raised by HSE06's shift. Tauc's line is fitted where α is 30,000 to 200,000 per cm, and no gap is given where it ends well below the cells' lowest transitions. The index is at 633 nm, from ε∞ in a finite field, with that spectrum's dispersion.", "check_against_measurements": {"summary": "Against measurements on dense films and bulk glasses of oxides and oxynitrides, this method's mean error, and its root-mean-square error in a change, were: density 1% low and 5% (45 cases); Young's modulus 18% low and 21% (29 cases); index 1% high and 3% (34 cases); dielectric constant κ 3% low and 37% (76 cases); Tauc gap 13% low and 23% (31 cases, and 1 with no value). Over amorphous materials of all sorts, they were 1% high and 2% for 50 bond lengths, and 1% high and 13% for 53 coordination numbers. No formation energy or thermal conductivity was compared.", "properties": {"density": {"bar": "met", "least_change_taken_as_resolved": "12%"}, "Young's modulus": {"bar": "missed, with an error in a change of 21% (23% among films), against a bar of 11% and 64% for predicting no change", "least_change_taken_as_resolved": "26%"}, "refractive index": {"bar": "missed, with an error in a change of 4.1% among films, against a bar of 3.5% and 19% for predicting no change", "least_change_taken_as_resolved": "7%"}, "dielectric constant κ": {"bar": "missed, with an error in a change of 37% (45% among films), against a bar of 15% and 90% for predicting no change", "least_change_taken_as_resolved": "57%"}, "mean bond length": {"bar": "missed, with an error in a change of 2.7% among films, against a bar of 2% and 22% for predicting no change", "least_change_taken_as_resolved": "4%"}, "mean coordination number": {"bar": "missed, with an error in a change of 13% (15% among films), against a bar of 10% and 69% for predicting no change", "least_change_taken_as_resolved": "17%"}}}, "atoms_in_the_cell": {"Ga": 14, "In": 8, "O": 55, "Zn": 22}, "density_g_per_cm3": 5.631, "youngs_modulus_gpa": 96.877, "mean_coordination": 4.523, "mean_bond_length_angstrom": 1.991, "formation_energy_ev_per_atom": -1.745, "bulk_modulus_gpa": 101.28, "shear_modulus_gpa": 36.133, "failures": [], "structure_from_the_learned_potential": {"cubic_cell_side_angstrom": 10.804, "positions_angstrom": {"Ga": [[7.394, 1.025, 2.54], [0.151, 10.441, 6.387], [10.064, 9.902, 0.528], [10.486, 2.035, 2.832], [4.383, 8.406, 9.845], [6.965, 9.671, 0.455], [8.48, 5.848, 7.232], [5.84, 6.452, 1.452], [2.728, 4.273, 8.467], [3.509, 10.746, 6.022], [9.304, 8.95, 8.508], [8.228, 8.305, 5.657], [5.728, 2.026, 5.411], [0.55, 7.228, 2.314]], "In": [[1.82, 10.15, 3.045], [8.501, 6.643, 10.758], [1.838, 1.666, 0.224], [10.622, 4.333, 8.829], [5.139, 3.509, 0.359], [3.109, 7.278, 4.915], [5.013, 0.803, 8.757], [5.856, 9.552, 3.907]], "O": [[5.415, 7.45, 8.697], [1.552, 3.502, 6.942], [3.95, 4.743, 9.867], [1.562, 5.724, 8.97], [0.025, 9.104, 2.031], [1.567, 7.134, 6.232], [9.176, 9.94, 5.903], [6.653, 5.272, 0.062], [0.259, 0.249, 10.207], [9.077, 0.939, 3.239], [1.607, 5.722, 1.54], [8.42, 7.736, 7.474], [6.977, 2.663, 1.725], [0.531, 10.426, 4.566], [6.038, 2.296, 9.717], [5.906, 3.768, 4.881], [0.019, 3.305, 4.109], [6.968, 7.871, 0.695], [6.451, 0.842, 4.201], [2.927, 0.915, 9.292], [7.974, 6.432, 5.396], [3.758, 2.107, 1.025], [7.106, 5.784, 2.788], [4.234, 7.164, 0.473], [3.095, 9.961, 1.452], [1.399, 3.111, 9.521], [2.616, 8.454, 9.386], [6.915, 4.871, 7.717], [9.196, 5.768, 9.066], [10.046, 3.213, 1.431], [4.951, 6.798, 5.81], [6.126, 10.496, 1.971], [3.903, 1.686, 5.493], [4.752, 4.822, 2.031], [8.406, 10.772, 0.766], [9.759, 6.388, 1.546], [8.964, 2.875, 9.365], [2.638, 5.089, 4.558], [6.544, 1.626, 7.052], [10.645, 6.265, 3.826], [1.933, 0.046, 6.92], [8.174, 8.596, 3.731], [5.184, 7.674, 3.059], [4.095, 3.978, 7.277], [10.463, 1.38, 7.155], [2.127, 7.897, 3.15], [3.724, 9.584, 4.601], [5.358, 10.006, 10.26], [1.116, 1.155, 2.114], [9.994, 4.771, 6.745], [9.526, 8.478, 10.266], [8.299, 10.503, 8.582], [6.606, 9.255, 5.858], [4.582, 10.124, 7.398], [0.23, 9.174, 7.887]], "Zn": [[5.45, 4.963, 6.403], [6.249, 6.519, 4.387], [10.594, 2.946, 5.957], [1.643, 1.77, 7.862], [2.978, 5.011, 2.713], [1.747, 10.118, 8.989], [0.602, 5.624, 5.498], [3.642, 8.22, 1.96], [8.435, 2.967, 0.426], [10.581, 4.72, 2.497], [4.491, 0.376, 1.104], [3.059, 3.512, 5.636], [9.623, 1.071, 8.973], [2.611, 6.004, 10.694], [8.752, 6.721, 3.318], [7.231, 3.029, 8.346], [9.603, 9.933, 3.76], [6.368, 4.002, 3.052], [7.633, 0.041, 6.752], [1.523, 7.498, 8.063], [5.688, 5.629, 9.172], [5.443, 8.343, 7.06]]}}, "structure_relaxed_by_dft": {"cubic_cell_side_angstrom": 10.75, "positions_angstrom": {"Ga": [[7.384, 1.0, 2.491], [0.145, 10.389, 6.366], [10.016, 9.878, 0.543], [10.454, 2.032, 2.828], [4.355, 8.375, 9.799], [6.939, 9.636, 0.408], [8.429, 5.818, 7.192], [5.815, 6.418, 1.457], [2.723, 4.24, 8.423], [3.478, 10.685, 5.983], [9.228, 8.907, 8.478], [8.176, 8.264, 5.618], [5.692, 2.011, 5.362], [0.551, 7.201, 2.296]], "In": [[1.848, 10.103, 3.047], [8.445, 6.603, 10.707], [1.831, 1.681, 0.244], [10.569, 4.316, 8.778], [5.13, 3.486, 0.373], [3.103, 7.234, 4.872], [4.987, 0.816, 8.696], [5.837, 9.496, 3.864]], "O": [[5.394, 7.406, 8.663], [1.526, 3.488, 6.9], [3.945, 4.708, 9.819], [1.557, 5.699, 8.91], [0.029, 9.08, 2.039], [1.565, 7.105, 6.19], [9.123, 9.891, 5.879], [6.649, 5.216, 0.065], [0.26, 0.273, 10.169], [9.049, 0.943, 3.253], [1.6, 5.676, 1.528], [8.332, 7.703, 7.444], [6.945, 2.651, 1.706], [0.548, 10.375, 4.556], [6.026, 2.273, 9.689], [5.894, 3.761, 4.862], [0.025, 3.32, 4.098], [6.925, 7.836, 0.683], [6.446, 0.827, 4.175], [2.923, 0.925, 9.267], [7.946, 6.385, 5.354], [3.734, 2.127, 1.068], [7.098, 5.747, 2.768], [4.219, 7.108, 0.461], [3.076, 9.919, 1.414], [1.392, 3.105, 9.486], [2.577, 8.4, 9.372], [6.869, 4.843, 7.678], [9.166, 5.764, 9.019], [10.023, 3.189, 1.401], [4.918, 6.742, 5.791], [6.089, 10.425, 1.945], [3.86, 1.662, 5.386], [4.751, 4.798, 2.033], [8.36, 0.021, 0.78], [9.726, 6.356, 1.52], [8.927, 2.883, 9.309], [2.621, 5.053, 4.534], [6.484, 1.62, 7.022], [10.6, 6.254, 3.818], [1.92, 0.053, 6.914], [8.117, 8.564, 3.686], [5.148, 7.613, 3.054], [4.081, 3.857, 7.241], [10.386, 1.374, 7.131], [2.125, 7.862, 3.121], [3.693, 9.532, 4.552], [5.327, 9.976, 10.186], [1.16, 1.165, 2.14], [9.934, 4.736, 6.71], [9.449, 8.456, 10.243], [8.201, 10.454, 8.567], [6.556, 9.207, 5.816], [4.552, 10.069, 7.357], [0.214, 9.125, 7.865]], "Zn": [[5.389, 4.924, 6.389], [6.216, 6.457, 4.368], [10.496, 2.925, 5.933], [1.625, 1.767, 7.842], [2.978, 4.966, 2.688], [1.737, 10.074, 8.967], [0.618, 5.564, 5.463], [3.626, 8.177, 1.925], [8.386, 2.995, 0.415], [10.551, 4.706, 2.468], [4.473, 0.396, 1.094], [3.015, 3.455, 5.578], [9.544, 1.066, 8.949], [2.591, 5.983, 10.624], [8.722, 6.685, 3.304], [7.197, 3.014, 8.305], [9.57, 9.877, 3.737], [6.375, 3.968, 3.043], [7.571, 0.04, 6.711], [1.497, 7.471, 8.018], [5.668, 5.59, 9.133], [5.419, 8.292, 7.03]]}}, "run_times": ["melt and quench on the learned potential PET-MAD-S 1.6 (with VASP's single points, to correct its pressure), 6 runs (99 atoms): 3,335 to 8,284 s each on 16 vCPUs (AMD EPYC, Intel Xeon).", "r²SCAN+rVV10 relaxation in VASP, 6 runs (99 atoms): 856 to 6,527 s each on 16 vCPUs (AMD EPYC, Intel Xeon).", "r²SCAN response to a field in VASP, 3 runs (99 atoms): 1,730 to 2,537 s each on 16 vCPUs (AMD EPYC, Intel Xeon).", "r²SCAN+rVV10 force constants in VASP, 3 runs (99 atoms): 1,524 to 2,207 s each on 16 vCPUs (AMD EPYC).", "r²SCAN+rVV10 elastic constants in VASP, 5 runs (99 atoms): 1,884 to 3,697 s each on 16 vCPUs (AMD EPYC, Intel Xeon).", "HSE06 levels in VASP, 3 runs (99 atoms): 384 to 404 s each on 16 vCPUs (AMD EPYC).", "r²SCAN optical spectrum in VASP, 3 runs (99 atoms): 1,762 to 2,363 s each on 16 vCPUs (AMD EPYC, Intel Xeon)."]}